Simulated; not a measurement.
{"formula": "BiAsN", "space_group": "C2/m", "property": "refractive index and optical absorption", "method": {"name": "r²SCAN+rVV10 by independent particles, moved to HSE06's gap, without excitons, local fields, phonons or spin–orbit coupling", "program": "dft", "known_error": "In our test on PbTe, whose gap spin–orbit coupling nearly closes, this method falsely made it a solar cell of 28% efficiency."}, "notes": ["Local fields would lower the index and the absorption most for light polarised perpendicular to its layers. In our tests on four layered semiconductors, that index less the one within the layers was 0.2 to 0.6 too high, so a large birefringence may be half the real one, and a small one many times too small or of the wrong sign. If p, d or f levels of Bi form a band edge, spin–orbit coupling mixes them, which can shrink the spread between polarisations.", "Coordinates of k are in the reciprocal axes of the conventional cell.", "The remaining notes are on the crystal's structure and ground state.", "The ground state's two gaps alone don't show whether spin–orbit coupling has inverted the bands.", "Without spin–orbit coupling, the gap in r²SCAN+rVV10 of a compound of Pb, Bi or Po can be far wider than the real one, as it is in PbTe and Bi₂Te₃."], "caution": "Some of these results are doubtful; see the notes after them.", "structure": {"cell": {"a": 5.995, "b": 6.018, "c": 9.43, "beta": 96.55}, "sites": [["Bi", "4i", 0.2275, 0, 0.3691], ["As", "4i", 0.2785, 0, 0.6608], ["N", "4i", 0.0903, 0, 0.0177]], "relaxed_in": "r²SCAN+rVV10", "starting_structure": "a calculated one from the Alexandria database"}, "values": {"refractive_index_at_long_wavelengths": 9.08, "electronic_permittivity": 101, "refractive_index_at_589_nm": 1.04, "refractive_index_at_589_nm_by_polarisation": {"along a": 0.57, "along b": 0.59, "perpendicular to the ab plane": 1.96}, "birefringence_at_long_wavelengths": 9.271, "birefringence_at_589_nm": 1.391, "abbe_number": null, "onset_of_direct_absorption_at_1_per_μm_eV": 0.36, "onset_above_band_gap_eV": 0.04, "onset_of_direct_absorption_at_10_per_μm_eV": 0.58, "direct_absorption_at_589_nm_per_μm": null, "efficiency_of_an_ideal_solar_cell_0.5_μm_thick_by_direct_absorption_percent": 5.9}, "ground_state": {"method": "r²SCAN+rVV10", "program": "dft", "energy_above_hull_meV_per_atom": 137, "magnetic_order": "none"}, "notes_on_the_results": {"notes": ["The value of refractive_index_at_long_wavelengths lies beyond what a crystal can have, so it's doubtful.", "The value of electronic_permittivity lies beyond what a crystal can have, so it's doubtful.", "Spin–orbit coupling takes much of HSE06's gap, so this spectrum, which lacks it, may be far from the real one.", "Every transition is moved up by 0.08 eV, which makes the least direct gap 0.36 eV, as in HSE06. The band gap in HSE06 is 0.32 eV, and without phonons nothing is absorbed between the two.", "The transition across r²SCAN+rVV10's least direct gap, at a point near k = (0.4, 0.4, 0.23), is allowed: its Kane energy 2|p|²/m is 3.81 eV, as a mean over polarisations. Another strong transition lies only 0.07 eV higher, and isn't counted.", "Some polarisation reaches 1 per μm at 0.36 eV, and at 1.43 eV all of them do, a spread of 1.07 eV. The first polarisation lies along b and the last perpendicular to the ab plane, 90° apart.", "Up to 7 eV, the mean ε₂, smoothed by 0.1 eV, has peaks of 241 at 0.8 eV and 9.2 at 5.4 eV.", "Light of 589 nm lies above the direct gap, so the index there is the real part of a complex one, which we haven't tested and which can change fast with the wavelength. The mean index doesn't rise from 656 nm to 486, where it is 2.00 and 1.16, so it has no Abbe number.", "The mean indices, the absorption, its onsets and the efficiency are from n and k averaged over the three principal polarisations, whose permittivities are the eigenvalues of the complex tensor. The electronic permittivity is the mean of those eigenvalues in the static limit, and so needn't be the mean index squared. At 589 nm the three polarisations have indices of 0.57, 0.59 and 1.96, and coefficients 4πk/λ of 108, 107 and 35 per μm. The onsets that are given for single polarisations are for linear ones, which needn't be these. Where the polarisations differ much, a real film or powder can be far from their mean, depending on its grains' size and orientation. For the first and second polarisations, ε₁ is negative, and a flat face would reflect 92% of the light, so the coefficient says how fast light dies away inside the crystal, and not how much of a beam is absorbed. No mean absorption is given at that wavelength, since at least one polarisation both absorbs and has a negative ε₁, with a reflectance of over 90%, so its coefficient is no fair measure of its absorption. Strong transitions at lower photon energies push at least one polarisation's ε₁ near or below zero there. Local fields and those transitions' lifetimes would move and weaken that resonance, so the values at this wavelength are only rough.", "Sunlight (AM1.5G) offers 68.7 mA/cm² above the band gap of 0.32 eV, of which a film 500 nm thick on a mirror, with no reflection at its front, absorbs 67.4. With only the radiative loss of a perfect absorber with that gap, a film's efficiency would be 5.9%.", "Part of the solar current comes from photon energies at which a polarisation has a negative ε₁, and a flat face would reflect over 90% of its light. Leaving those k out would lower the efficiency from 5.9 to 3.4%.", "Spin–orbit coupling, which is left out, narrows the band gap by 0.16 eV, but hardly changes the least direct one. A solar cell's efficiency could be far from this one.", "Spin–orbit coupling may invert these bands, which would make this spectrum's edge false.", "The onsets share the error of HSE06's gap. In our tests on 27 semiconductors to which it gave under 1 eV, HSE06 missed the measured gap by 0.2 eV on average.", "The remaining notes are on the crystal's structure and ground state.", "Started from a learned potential's guess instead, DFT relaxes the crystal into another form, with space group C2/m and 27.15 Å³ per atom, which is 12 meV per atom lower, and which the energy above the hull doesn't count."]}, "run_times": {"this_property": ["HSE06 single point with band energies, 6 runs (6 atoms, 120 k-points): from 18 s (bands at 10 k-points) to 30 s (bands at 15 k-points) on 16 vCPUs, summing to 2.1 min.", "r²SCAN+rVV10 single point with independent-particle optics (6 atoms, 180 k-points, 66 bands, k·p interpolation between the k-points): 76 s on 4 vCPUs (Intel Xeon).", "r²SCAN+rVV10 single point with independent-particle optics (6 atoms, 180 k-points, 1 k-point for the optics, 9 empty bands): 25 s on 4 vCPUs (Intel Xeon).", "Together these used 41 vCPU-minutes."]}}